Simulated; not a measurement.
{"formula": "CoB", "space_group": "Pnma", "property": "relaxed structure and ground state", "method": {"name": "LAK", "program": "VASP 6.6.1", "in_general": "The crystal is relaxed with density functional theory in VASP, a plane-wave PAW code, using LAK, a meta-GGA functional, with spin. DFT starts from a learned potential's guess (PET-MAD or PET-OMat) where that lies near the starting structure, and from the starting structure too where the guess goes far. A few collinear magnetic orders are tried wherever a moment survives, and the relaxation keeps the starting symmetry unless such an order lowers it. All this is at 0 K, for perfectly ordered crystals, without zero-point energy, spin–orbit coupling, a Hubbard U or long-range dispersion forces. VASP gives the energies, forces and stresses, and our own optimiser moves the atoms and the cell, with the stress corrected for the finite cutoff."}, "values": {"volume_Å3_per_atom": 7.93, "density_g_per_cm3": 7.31, "formation_energy_eV_per_atom": -0.069, "band_gap_eV": 0.0, "magnetic_order": "antiferromagnetic", "net_spin_moment_μB_per_formula_unit": 0.0, "largest_atomic_spin_moment_μB": 1.03}, "structure": {"cell": {"a": 5.27, "b": 3.041, "c": 3.957}, "sites": [["Co", "4c", 0.1777, 0.25, 0.1255], ["B", "4c", 0.0321, 0.25, 0.6187]], "relaxed_in": "LAK", "starting_structure": "a measured one from the Crystallography Open Database", "before_relaxation": {"space_group": "Pnma", "cell": {"a": 5.243, "b": 3.037, "c": 3.948}, "sites": [["Co", "4c", 0.18, 0.25, 0.125], ["B", "4c", 0.037, 0.25, 0.64]]}}, "measured": ["Measured at an unlisted temperature: a = 5.243 Å, b = 3.037 Å and c = 3.948 Å (Wyckoff, Crystal Structures, volume 1, 1963; COD 9008945). The relaxed volume is 0.9% larger. In the measured cell, the relaxed fractional coordinates put every atom within 0.09 Å of its measured place. One B atom's 2 nearest B in the measured crystal lie at a mean of 1.92 Å, and in the relaxed one the same atoms lie at a mean of 1.82 Å. Either the calculation or the measurement may be at fault, since published coordinates are often much less sure than the cell."], "notes_on_the_results": {"notes": ["Relaxed CoB: space group Pnma, 8 atoms in the primitive cell, 7.93 Å³ per atom, 7.31 g/cm³", "Neighbours: Co has 7 B at 2.10 to 2.16 Å and 8 Co (6 at 2.61 and 2 at 2.81 Å). B has 2 B at 1.82 Å (113° apart) and 7 Co at 2.10 to 2.16 Å.", "Formation energy: −0.069 eV per atom, from ferromagnetic fcc Co (space group Fm-3m; LAK puts this form 66 meV per atom lower than hcp Co) and α-rhombohedral B (space group R-3m).", "Magnetism: antiferromagnetic, with no net moment. Spins are opposed in half of the Co–Co pairs at 2.61 Å and in all at 3.04 Å. The spins form alternating (110) layers, 2.6 Å apart. The moments within atomic spheres, whose radii are about 0.4 of each atom's shortest bond and so grow with it, are Co ±1.03 and ±0.29 μB.", "This is the lowest state found from 15 collinear starts. On the structure relaxed from parallel spins, rougher runs with fewer k-points give the states these energies in meV per magnetic atom, by the share of Co–Co pairs that are opposed: this order (half at 2.59 Å, half at 2.80 Å, none at 3.91 Å and half at 3.93 Å), −37; half at 2.59 Å, all at 2.80 Å, none at 3.91 Å and all at 3.93 Å, −30; half at 2.59 Å, all at 2.80 Å, all at 3.91 Å and none at 3.93 Å, −29; half at 2.59 Å, none at 2.80 Å, none at 3.91 Å and none at 3.93 Å, −28; no moments, 0. With each relaxed and with the full k-points, this state lies 48 meV per magnetic atom below the state without moments. The list leaves out further states, from −24 up. The atoms that count as magnetic here are half of the Co.", "This order strains the crystal by up to 0.5% and shifts atoms by up to 0.02 Å, which is averaged out in the structure above.", "Band gap (LAK): none, as the valence and conduction bands overlap, by at least 0.29 eV. The density of states at the Fermi level, averaged over about 0.1 eV, is 0.13 per eV per atom."]}, "run_times": {"this_calculation": ["VASP, LAK single point, 13 runs (8 atoms): from 92 s (378 k-points, light settings) to 68 min (336 k-points, spin-polarised, light settings) on 4 vCPUs, summing to 1.9 h.", "VASP, LAK single point, 13 runs: from 3.1 min (16 atoms, 168 k-points, light settings) to 39 min (16 atoms, 384 k-points, spin-polarised) on 16 vCPUs, summing to 3.6 h.", "The learned potential PET-OMat, finite-difference Hessian to precondition DFT's relaxation, 10 runs: from 7 s (8 atoms) to 15 s (16 atoms) on 4 vCPUs, summing to 1.7 min.", "VASP, LAK relaxation, 7 runs: from 3.1 min (8 atoms, 756 k-points, 3 steps) to 42 min (16 atoms, 150 k-points, spin-polarised, 6 steps) on 16 vCPUs, summing to 1.9 h.", "VASP, LAK relaxation, 3 runs (16 atoms, spin-polarised): from 25 min (150 k-points, 5 steps) to 46 min (420 k-points, 3 steps) on 32 vCPUs (AMD EPYC), summing to 99 min.", "VASP, LAK single point with band energies (16 atoms, 384 k-points, bands at 531 k-points, spin-polarised): 41 min on 32 vCPUs (AMD EPYC).", "Together these used 171 vCPU-hours."]}}